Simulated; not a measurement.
{"material": "amorphous SiO₂/largely crystalline HfO₂ with an oxide layer of 75% Bi and 25% La", "family": "dipole layers between amorphous silica and largely crystalline hafnia", "design": {"dopant": "La", "codopant": "Bi", "share": 75}, "added_cations_1e14_per_cm2": {"Bi": 5.44, "La": 1.81}, "method": "Learned potentials made this structure. NEP89 quenched the two films, and PET-MAD relaxed them, and then, with every mass set to 25 u, melted the middle of the stack at 5000 K, held it at 3200 K for 4.5 ps, cooled it to 1400 K in 9 ps and then to 100 K, and relaxed it. r²SCAN at 500 eV (PAW, Γ point, dipole correction) then relaxed it for up to 12 steps, towards 0.12 eV/Å. Atoms tagged 0 stayed where the potentials put them, and those tagged 2 moved as one body. The undoped stacks' and crystalline oxides' values were calculated beforehand in the DFT code, with the same PAW files. A threshold shift is the vacuum step of a blank, which is the same stack with a layer of HfO₂, less this stack's.", "check_against_measurements": "This method missed its check: for six elements, differences between mean shifts were 0.32 V off, where 0.25 was allowed and predicting no change gives 0.44. That supports a large change's direction, and not its size. The other quantities are unchecked. No measured shift was compared for Bi.", "limits": "There is no silicon channel, gate metal or fixed charge, and the layer was put at the interface by hand. The potentials have no explicit long-range electrostatics. PET-MAD's energies favour large dipoles more than r²SCAN's do, so it probably exaggerates differences between layers. The slab's free faces can set its gap. The melt's height is fixed by an assumed volume for each oxide, which the added thickness mostly repeats.", "note": "This is one small glass. Its step scatters from glass to glass by 0.6 to 1.2 V, depending on the layer, so only the mean of many is a prediction. A state's shares are as the DFT code divides it among the atoms, and another division would give other shares.", "zero_of_the_shifts": "The blank only adds HfO₂ to HfO₂, which should shift nothing, yet its vacuum step lies 0.26 ± 0.05 V from that of the stack with no layer, for an unknown cause. So the zero of these shifts is unsure by about that much, and those from the blank were mostly more negative than the measured ones.", "threshold_shift_of_all_cells_V": {"mean": -0.705, "standard_error": 0.06, "cells": 126, "mean_from_the_stack_with_no_layer": -0.448}, "r2SCAN": {"vacuum_step_hafnia_less_silica_eV": -0.537, "slab_gap_eV": 3.427, "highest_filled_state_shares": {"Si": 0.0, "O": 0.96, "Hf": 0.04, "Bi": 0.0, "La": 0.0}, "lowest_empty_state_shares": {"Si": 0.01, "O": 0.45, "Hf": 0.02, "Bi": 0.48, "La": 0.03}, "threshold_shift_V": -1.438, "largest_force_left_eV_per_angstrom": 0.098, "dopants": {"Bi": {"effective_coordination_number": 3.91, "oxygen_bond_angstrom": 2.211, "share_of_its_oxygens_on_Si": 0.47, "share_of_its_oxygens_on_Hf": 0.47}, "La": {"effective_coordination_number": 6.56, "oxygen_bond_angstrom": 2.446, "share_of_its_oxygens_on_Si": 0.07, "share_of_its_oxygens_on_Hf": 0.86}}, "Si_O_Si_bridges": 44, "oxygens_on_one_Si": 9, "O_O_bonds": 0}, "structure_from_the_learned_potentials": {"cell_angstrom": [10.5, 10.5, 30.0], "elements": "Si Si O O O Si O Si Si O O Si O O Si O O O O O O Si O O Si Si Si Si O O O Si O O O O Si O Si O O O O O Si O O O Si O O Si O Si O O Si O O O Si O Si O O O O O Si O Si O O O O Hf O Hf O Hf O O Hf O Hf Hf O O Hf O O O Hf O Hf O Hf O O O Hf O Hf O Hf Hf O Hf O O O O O O O O O O O O Hf O O O O Hf Hf O O Hf O O O Hf Hf Hf O Hf O O Hf O O O O Bi O O O O La Bi Bi O La Bi Bi O O O O O Bi O", "tags": "01101100010001111011011010111101100111011111110010010011101000001100010021211111222212222112121221111122111221211121212122121212122221222111221111111111111111111111", "positions_angstrom": [[5.265, 9.789, 6.446], [7.487, 5.798, 9.436], [9.118, 5.629, 16.068], [4.364, 3.748, 6.851], [8.544, 5.244, 10.546], [8.761, 4.087, 15.669], [2.082, 4.79, 7.502], [4.171, 7.804, 8.46], [0.012, 1.104, 7.173], [4.097, 9.872, 12.016], [4.382, 6.175, 8.179], [0.307, 8.926, 6.182], [2.952, 1.602, 7.656], [1.538, 9.968, 12.305], [9.122, 8.274, 11.672], [7.202, 4.07, 15.196], [6.292, 5.203, 12.618], [5.263, 8.869, 7.824], [9.751, 3.768, 14.357], [8.827, 9.779, 12.207], [6.665, 4.502, 8.972], [4.072, 8.29, 11.601], [1.787, 2.928, 9.387], [0.81, 10.486, 6.285], [9.18, 0.132, 13.561], [8.231, 9.89, 6.418], [1.416, 8.404, 12.782], [6.55, 6.66, 11.946], [5.646, 2.739, 13.767], [3.528, 0.698, 15.155], [0.596, 0.721, 8.671], [9.504, 2.995, 12.931], [5.642, 3.797, 17.162], [3.448, 6.298, 5.81], [4.139, 8.991, 5.52], [7.962, 7.337, 12.366], [2.796, 0.376, 11.789], [8.21, 2.748, 9.768], [2.056, 1.378, 8.989], [2.698, 7.624, 12.121], [9.175, 8.226, 10.049], [1.587, 8.178, 14.363], [6.483, 6.714, 10.317], [7.948, 3.104, 12.633], [9.378, 3.899, 10.184], [2.952, 1.777, 12.533], [1.498, 8.148, 5.39], [10.365, 4.466, 8.978], [5.792, 3.255, 15.538], [6.758, 9.815, 5.76], [2.825, 8.132, 7.601], [6.542, 3.056, 9.658], [8.307, 6.558, 8.271], [2.994, 7.885, 5.993], [4.095, 8.1, 10.018], [2.744, 0.561, 10.177], [6.417, 3.56, 12.593], [8.932, 0.849, 6.81], [0.051, 7.759, 12.229], [9.318, 9.075, 5.492], [3.603, 5.219, 7.071], [0.397, 2.699, 7.063], [4.455, 2.186, 7.458], [5.073, 0.924, 6.621], [5.899, 3.062, 11.143], [10.203, 3.521, 11.546], [5.297, 2.321, 8.857], [10.45, 8.149, 7.6], [1.056, 3.74, 8.171], [5.324, 7.636, 12.404], [9.045, 8.014, 8.429], [8.076, 9.159, 7.851], [2.11, 5.631, 24.55], [0.383, 7.304, 18.924], [9.106, 5.63, 24.546], [9.167, 8.549, 19.21], [5.63, 6.986, 20.412], [3.835, 6.002, 20.502], [2.089, 7.097, 20.81], [7.326, 0.625, 20.501], [9.099, 2.821, 24.606], [2.105, 0.38, 24.556], [0.357, 1.672, 24.184], [0.361, 0.418, 22.6], [9.124, 3.282, 19.119], [9.113, 9.51, 23.086], [9.111, 0.382, 24.558], [0.356, 3.145, 22.798], [3.858, 6.92, 24.182], [9.381, 8.742, 17.059], [3.457, 7.114, 18.681], [5.608, 8.07, 24.609], [7.343, 5.873, 20.476], [5.604, 0.38, 24.542], [2.075, 8.548, 19.312], [7.366, 0.413, 22.6], [2.109, 4.258, 23.079], [9.158, 4.508, 20.942], [2.089, 4.543, 20.814], [2.109, 1.804, 20.733], [5.659, 3.264, 19.245], [4.232, 3.86, 15.299], [9.104, 4.256, 23.08], [7.344, 5.667, 22.6], [0.31, 5.93, 20.526], [3.856, 0.699, 20.464], [7.412, 4.492, 19.056], [5.601, 4.26, 23.083], [2.11, 2.822, 24.607], [9.029, 7.059, 20.641], [2.108, 8.072, 24.608], [10.079, 9.762, 14.551], [2.062, 9.785, 20.967], [5.624, 9.815, 20.881], [7.363, 8.391, 22.797], [7.562, 9.892, 18.869], [5.603, 5.628, 24.561], [9.117, 9.769, 20.932], [3.846, 0.411, 22.595], [9.07, 1.816, 20.581], [5.609, 9.502, 23.079], [5.601, 2.82, 24.607], [0.425, 2.14, 18.883], [3.859, 8.387, 22.789], [5.423, 6.737, 16.716], [3.853, 1.671, 24.176], [2.117, 3.276, 19.166], [3.855, 3.135, 22.781], [2.833, 6.248, 15.792], [7.357, 6.92, 24.184], [0.361, 8.391, 22.787], [0.363, 5.668, 22.595], [7.351, 3.14, 22.787], [0.372, 0.753, 20.492], [0.361, 6.924, 24.178], [2.11, 9.508, 23.081], [3.862, 5.664, 22.598], [4.088, 5.167, 17.01], [5.651, 1.81, 20.69], [9.056, 3.126, 16.928], [7.354, 1.674, 24.178], [9.113, 8.07, 24.61], [6.32, 9.566, 16.313], [7.293, 1.948, 18.733], [5.638, 4.5, 20.965], [7.523, 7.3, 16.271], [0.372, 9.874, 18.969], [4.073, 4.669, 19.013], [0.19, 4.702, 18.902], [3.85, 2.17, 18.946], [5.494, 8.529, 18.659], [5.655, 0.212, 14.439], [0.401, 10.087, 16.506], [7.847, 0.604, 14.343], [0.762, 6.04, 16.942], [2.677, 2.431, 14.532], [7.752, 0.663, 16.942], [3.616, 9.879, 18.932], [6.03, 1.665, 15.98], [10.011, 1.478, 13.125], [1.853, 8.575, 17.002], [2.234, 4.196, 17.298], [3.335, 8.206, 15.494], [7.682, 7.238, 18.421]]}, "structure_after_r2SCAN": {"cell_angstrom": [10.5, 10.5, 30.0], "elements": "Si Si O O O Si O Si Si O O Si O O Si O O O O O O Si O O Si Si Si Si O O O Si O O O O Si O Si O O O O O Si O O O Si O O Si O Si O O Si O O O Si O Si O O O O O Si O Si O O O O Hf O Hf O Hf O O Hf O Hf Hf O O Hf O O O Hf O Hf O Hf O O O Hf O Hf O Hf Hf O Hf O O O O O O O O O O O O Hf O O O O Hf Hf O O Hf O O O Hf Hf Hf O Hf O O Hf O O O O Bi O O O O La Bi Bi O La Bi Bi O O O O O Bi O", "tags": "01101100010001111011011010111101100111011111110010010011101000001100010021211111222212222112121221111122111221211121212122121212122221222111221111111111111111111111", "positions_angstrom": [[5.265, 9.789, 6.446], [7.5, 5.789, 9.434], [9.301, 5.781, 15.859], [4.364, 3.748, 6.851], [8.55, 5.221, 10.541], [8.93, 4.227, 15.545], [2.082, 4.79, 7.502], [4.171, 7.804, 8.46], [0.012, 1.104, 7.173], [4.147, 9.934, 11.975], [4.382, 6.175, 8.179], [0.307, 8.926, 6.182], [2.952, 1.602, 7.656], [1.583, 10.14, 12.328], [9.133, 8.36, 11.632], [7.373, 4.18, 15.08], [6.344, 5.255, 12.57], [5.263, 8.869, 7.824], [9.899, 3.82, 14.247], [8.768, 9.896, 11.986], [6.665, 4.502, 8.972], [4.065, 8.345, 11.614], [1.793, 2.93, 9.376], [0.81, 10.486, 6.285], [9.021, 0.189, 13.396], [8.231, 9.89, 6.418], [1.408, 8.605, 12.837], [6.573, 6.717, 11.913], [5.74, 2.826, 13.746], [3.517, 1.044, 15.231], [0.596, 0.721, 8.671], [9.578, 2.998, 12.875], [5.849, 4.037, 17.079], [3.448, 6.298, 5.81], [4.139, 8.991, 5.52], [7.98, 7.414, 12.328], [2.879, 0.489, 11.79], [8.219, 2.732, 9.718], [2.056, 1.378, 8.989], [2.704, 7.766, 12.277], [9.233, 8.206, 10.027], [1.566, 8.534, 14.457], [6.514, 6.749, 10.284], [8.033, 3.196, 12.56], [9.381, 3.876, 10.162], [3.101, 1.878, 12.517], [1.498, 8.148, 5.39], [10.365, 4.466, 8.978], [5.954, 3.424, 15.487], [6.758, 9.815, 5.76], [2.825, 8.132, 7.601], [6.556, 3.049, 9.642], [8.307, 6.558, 8.271], [2.994, 7.885, 5.993], [4.028, 8.076, 10.03], [2.774, 0.594, 10.17], [6.498, 3.617, 12.554], [8.932, 0.849, 6.81], [0.066, 7.933, 12.26], [9.318, 9.075, 5.492], [3.603, 5.219, 7.071], [0.397, 2.699, 7.063], [4.455, 2.186, 7.458], [5.073, 0.924, 6.621], [5.945, 3.073, 11.134], [10.266, 3.466, 11.468], [5.297, 2.321, 8.857], [10.45, 8.149, 7.6], [1.056, 3.74, 8.171], [5.326, 7.661, 12.371], [9.045, 8.014, 8.429], [8.076, 9.159, 7.851], [2.356, 5.716, 24.409], [0.641, 7.374, 18.816], [9.352, 5.716, 24.406], [9.433, 8.62, 19.049], [5.877, 7.06, 20.259], [4.073, 6.088, 20.377], [2.35, 7.196, 20.675], [7.577, 0.697, 20.358], [9.345, 2.906, 24.465], [2.351, 0.465, 24.415], [0.603, 1.757, 24.043], [0.607, 0.504, 22.46], [9.377, 3.381, 19.006], [9.359, 9.595, 22.946], [9.357, 0.467, 24.417], [0.602, 3.23, 22.657], [4.104, 7.005, 24.042], [9.734, 8.575, 16.856], [3.705, 7.13, 18.526], [5.854, 8.155, 24.469], [7.582, 5.952, 20.362], [5.85, 0.465, 24.402], [2.324, 8.639, 19.147], [7.612, 0.498, 22.459], [2.355, 4.343, 22.938], [9.412, 4.596, 20.808], [2.314, 4.628, 20.688], [2.35, 1.887, 20.58], [5.88, 3.36, 19.131], [4.435, 4.088, 15.22], [9.35, 4.341, 22.94], [7.59, 5.752, 22.459], [0.568, 6.012, 20.398], [4.099, 0.783, 20.322], [7.653, 4.569, 18.953], [5.847, 4.345, 22.942], [2.356, 2.908, 24.466], [9.255, 7.145, 20.469], [2.354, 8.158, 24.467], [9.675, 9.661, 14.429], [2.295, 9.878, 20.813], [5.898, 9.894, 20.721], [7.609, 8.476, 22.657], [7.872, 10.001, 18.67], [5.849, 5.713, 24.42], [9.359, 9.841, 20.778], [4.092, 0.496, 22.454], [9.299, 1.896, 20.435], [5.855, 9.587, 22.938], [5.847, 2.906, 24.466], [0.657, 2.223, 18.745], [4.105, 8.472, 22.649], [5.456, 7.029, 16.454], [4.099, 1.756, 24.035], [2.36, 3.35, 19.038], [4.101, 3.22, 22.641], [2.954, 6.301, 15.586], [7.603, 7.005, 24.043], [0.607, 8.476, 22.647], [0.609, 5.753, 22.454], [7.597, 3.226, 22.647], [0.612, 0.812, 20.325], [0.607, 7.009, 24.037], [2.356, 9.594, 22.94], [4.108, 5.749, 22.458], [4.251, 5.35, 16.953], [5.906, 1.896, 20.555], [9.254, 3.298, 16.817], [7.6, 1.759, 24.038], [9.359, 8.156, 24.469], [6.526, 9.729, 16.232], [7.512, 2.027, 18.571], [5.872, 4.586, 20.832], [7.829, 7.535, 16.074], [0.603, 9.934, 18.794], [4.258, 4.713, 18.922], [0.432, 4.788, 18.772], [4.099, 2.236, 18.805], [5.756, 8.629, 18.53], [5.602, 0.417, 14.457], [0.659, 9.92, 16.019], [7.692, 0.8, 14.042], [0.923, 6.155, 16.821], [2.798, 2.764, 14.477], [7.958, 0.823, 16.799], [3.882, 9.95, 18.809], [6.163, 1.836, 15.983], [10.02, 1.468, 13.128], [2.191, 8.602, 16.93], [2.453, 4.287, 17.152], [3.664, 8.186, 15.423], [7.89, 7.343, 18.208]]}, "run_times": ["melt and quench of 2 cells with the learned potential PET-MAD, 64 runs (164 atoms): 2,636 to 8,797 s each on 4 vCPUs (AMD EPYC, Intel Xeon).", "r²SCAN relaxation, 127 runs (164 atoms): 116 to 1,249 s each on 16 vCPUs (AMD EPYC, Intel Xeon).", "HSE06 single point, 4 runs (164 atoms): 659 to 1,110 s each on 16 vCPUs (Intel Xeon)."]}